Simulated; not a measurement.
{"formula": "SrCo(SeO4)2", "space_group": "R-3", "property": "phonon spectrum", "method": {"name": "harmonic phonons by finite displacements in r²SCAN+U", "program": "The DFT code for the forces and phonopy 4.13 for the interpolation, with our own scripts for the force constants and sums", "known_error": "In our tests of r²SCAN on magnetic insulators, mostly with a U, the highest optical frequency at Γ, without any longitudinal shift, was typically 1% from the measured one and at worst 35% (17 crystals), and the entropy, which lacks the spins' part, up to 22% too low (4)."}, "notes": ["The force constants are from frozen waves at 4 distinct wavevectors, on a superlattice that is at least 9 Å across.", "The LO–TO splitting is from Born charges and ε∞ found by perturbation theory with PBEsol+U, on the crystal as relaxed in PBEsol+U, with a U of 3.32 eV on Co, so the longitudinal modes and the highest frequency are less sure than the rest.", "The optical frequencies at Γ are without the shift of the longitudinal modes.", "On a superlattice under 10 Å across the displacements may be off by 5% or more, since it has few of the long waves on which they rest.", "The sums over the modes are given whether or not the crystal survives to each temperature, and leave out anharmonicity, thermal expansion and the spins' part.", "An instability between the calculated wavevectors could be missed, as could a weak one to a uniform strain.", "The Debye temperature is that of a Debye spectrum with the same mean frequency, and can lie far from the usual one, which rests on the sound waves.", "The dispersion's lines are in the reciprocal axes of the conventional cell, and run from Γ up to the wave that doubles the primitive cell. A point with * is interpolated, which is least sure for the lowest branches, and can make a real mode imaginary. At ζ = 0 the longitudinal modes have their shift for that direction. On a superlattice under 10 Å across, a low mode with * can be off by half or more, as one was in our test of HfVGe.", "Wavevectors q are in the reciprocal axes of the conventional cell.", "The remaining notes are on the crystal's structure and ground state.", "In our tests on oxides, the gap in r²SCAN with a U missed measured ones by 0.5 eV on average, and was about as often too wide as too narrow.", "r²SCAN+U can choose the wrong magnetic order, or give one to a crystal that really has none."], "caution": "The crystal's structure or ground state is in some doubt; see the notes after the results.", "values": {"has_imaginary_modes": false, "highest_frequency_cm-1": 908, "optical_frequencies_at_gamma_cm-1": [79, 79, 102, 115, 115, 128, 128, 155, 191, 196, 196, 220, 220, 295, 300, 340, 340, 368, 368, 399, 439, 439, 439, 441, 441, 820, 827, 834, 834, 843, 843, 857, 893], "highest_longitudinal_frequency_at_gamma_cm-1": 903, "frequencies_at_zone_boundary_cm-1": {"q = (0, 1/2, 1)": [48, 67, 71, 82, 104, 107, 120, 136, 145, 164, 172, 182, 188, 189, 212, 218, 235, 287, 343, 355, 357, 378, 401, 418, 441, 457, 461, 465, 818, 823, 839, 852, 855, 855, 876, 905], "q = (0, 0, 3/2)": [60, 60, 62, 62, 74, 97, 97, 102, 154, 154, 159, 165, 165, 211, 227, 227, 293, 300, 352, 352, 363, 363, 428, 428, 442, 449, 449, 456, 827, 827, 833, 833, 844, 844, 893, 907], "q = (1/2, 0, 1/2)": [64, 68, 81, 89, 94, 114, 123, 140, 151, 153, 168, 179, 185, 186, 202, 225, 233, 290, 341, 346, 368, 370, 410, 417, 445, 450, 451, 480, 820, 821, 839, 850, 864, 864, 868, 899]}, "dispersion_cm-1": {"(ζ, 0, 0)": {"ζ = 0": [0, 0, 0, 79, 100, 101, 115, 127, 128, 128, 155, 191, 196, 196, 220, 244, 295, 300, 340, 347, 368, 368, 399, 439, 439, 439, 441, 478, 820, 827, 834, 834, 843, 857, 893, 898], "ζ = 3/4*": [44, 54, 78, 88, 103, 106, 110, 125, 140, 158, 160, 169, 190, 196, 213, 222, 268, 288, 346, 354, 362, 370, 405, 429, 438, 448, 450, 478, 820, 822, 836, 848, 853, 855, 879, 905], "ζ = 3/2": [48, 67, 71, 82, 104, 107, 120, 136, 145, 164, 172, 182, 188, 189, 212, 218, 235, 287, 343, 355, 357, 378, 401, 418, 441, 457, 461, 465, 818, 823, 839, 852, 855, 855, 876, 905]}, "(ζ, ζ, 0)": {"ζ = 0": [0, 0, 0, 79, 100, 101, 115, 127, 128, 128, 155, 191, 196, 196, 220, 244, 295, 300, 340, 347, 368, 368, 399, 439, 439, 439, 441, 478, 820, 827, 834, 834, 843, 857, 893, 898], "ζ = 1/3*": [51, 76, 77, 91, 97, 112, 114, 139, 145, 168, 171, 180, 181, 184, 196, 216, 263, 264, 339, 357, 359, 373, 410, 412, 449, 451, 457, 473, 821, 821, 847, 854, 857, 865, 868, 894], "ζ = 1/2": [48, 67, 71, 82, 104, 107, 120, 136, 145, 164, 172, 182, 188, 189, 212, 218, 235, 287, 343, 355, 357, 378, 401, 418, 441, 457, 461, 465, 818, 823, 839, 852, 855, 855, 876, 905]}, "(0, 0, ζ)": {"ζ = 0": [0, 0, 0, 79, 79, 115, 115, 128, 128, 135, 155, 196, 196, 205, 220, 220, 296, 300, 340, 340, 368, 368, 439, 439, 439, 441, 441, 452, 827, 827, 834, 834, 843, 843, 893, 904], "ζ = 3/4*": [32, 32, 44, 78, 78, 102, 102, 123, 140, 140, 158, 182, 182, 208, 225, 225, 294, 301, 345, 345, 367, 367, 431, 431, 440, 447, 447, 454, 827, 827, 834, 834, 843, 843, 893, 905], "ζ = 3/2": [60, 60, 62, 62, 74, 97, 97, 102, 154, 154, 159, 165, 165, 211, 227, 227, 293, 300, 352, 352, 363, 363, 428, 428, 442, 449, 449, 456, 827, 827, 833, 833, 844, 844, 893, 907]}}, "density_of_states": {"bin_width_cm-1": 50, "percent_of_modes": [1, 12, 12, 13, 7, 5, 4, 8, 10, 6, 0, 0, 0, 0, 0, 0, 11, 10, 2]}, "mean_frequency_cm-1": 378, "mean_frequency_by_element_cm-1": {"Sr": 87, "Co": 199, "Se": 338, "O": 447}, "debye_temperature_of_the_mean_frequency_K": 726, "widest_gap_cm-1": 335, "branch_groups": [{"branches": 18, "range_cm-1": [0, 301], "kinetic_energy_percent": {"O": 47, "Se": 20, "Sr": 17, "Co": 16}}, {"branches": 4, "range_cm-1": [337, 379], "kinetic_energy_percent": {"O": 95}}, {"branches": 6, "range_cm-1": [397, 481], "kinetic_energy_percent": {"O": 82, "Se": 15}}, {"branches": 8, "range_cm-1": [816, 908], "kinetic_energy_percent": {"O": 84, "Se": 16}}], "zero_point_energy_meV_per_atom": 70.4, "vibrational_free_energy_meV_per_atom": {"50 K": 70, "100 K": 68, "200 K": 56, "298 K": 37, "600 K": -56, "1000 K": -233}, "vibrational_entropy_J_per_K_mol_atoms": {"50 K": 2.1, "100 K": 6.7, "200 K": 15.1, "298 K": 21.9, "600 K": 36.4, "1000 K": 48.4}, "isochoric_heat_capacity_J_per_K_mol_atoms": {"50 K": 4.2, "100 K": 9.2, "200 K": 15.2, "298 K": 18.5, "600 K": 22.7, "1000 K": 24.0}, "isochoric_specific_heat_at_298_K_J_per_g_K": 0.513, "mean_on_site_force_constant_N_per_m": {"Sr": 49, "Co": 164, "Se": 937, "O": 260}, "rms_displacement_along_one_axis_at_298_K_Å": {"Sr": 0.126, "Co": 0.087, "Se": 0.081, "O": 0.109}, "rms_displacement_along_one_axis_at_0_K_Å": {"Sr": 0.05, "Co": 0.043, "Se": 0.037, "O": 0.062}, "rms_displacement_by_axis_at_298_K_Å": {"Sr": {"c": 0.134, "perpendicular to c": 0.121}, "Co": {"c": 0.098, "perpendicular to c": 0.08}, "Se": {"c": 0.089, "perpendicular to c": 0.078}, "O": {"c": 0.117, "perpendicular to c": 0.106}}}, "structure": {"cell": {"a": 4.963, "c": 21.615}, "sites": [["Sr", "3a", 0, 0, 0], ["Co", "3b", 0, 0, 0.5], ["Se", "6c", 0, 0, 0.2451], ["O", "6c", 0, 0, 0.3214], ["O", "18f", -0.0013, 0.3191, 0.224]], "relaxed_in": "r²SCAN+U (U = 2.3 eV on Co)", "starting_structure": "a calculated one from the Alexandria database"}, "ground_state": {"method": "r²SCAN+U", "program": "dft", "energy_above_hull_meV_per_atom": 51, "magnetic_order": "ferromagnetic", "kind_of_order_is_decided_in_this_method": false}, "notes_on_the_results": {"notes": ["The zone's boundary is listed only where a wave doubles the cell. The softest mode there has 46% of its kinetic energy on Sr, 22% on O, 21% on Se and 11% on Co. Sr moves furthest.", "The forces are those of its calculated ferromagnetic order at 0 K.", "The remaining notes are on the crystal's structure and ground state.", "The magnetic order is undecided, since the lowest states are too close to rank with confidence."]}, "run_times": {"this_property": ["r²SCAN+U single point (12 atoms, 128 k-points, spin-polarised): 22 s on 4 vCPUs (AMD EPYC).", "r²SCAN+U single point, 59 runs (spin-polarised): from 12 s (12 atoms, 128 k-points) to 54 s (24 atoms, 64 k-points) on 16 vCPUs, summing to 33 min.", "PBEsol+U single point, 5 runs (12 atoms, spin-polarised): from 7 s (32 k-points, light settings) to 19 s (256 k-points) on 4 vCPUs (AMD EPYC), summing to 51 s.", "PBEsol+U search for the lowest filling of the orbitals, 2 runs (12 atoms, 25 k-points, spin-polarised, light settings): 5 to 16 s each on 4 vCPUs (AMD EPYC).", "PBEsol+U relaxation (12 atoms, 81 k-points, spin-polarised, 6 steps): 17 s on 4 vCPUs (AMD EPYC).", "PBEsol+U single point with band energies (12 atoms, 256 k-points, bands at 68 k-points, spin-polarised): 12 s on 16 vCPUs (AMD EPYC).", "PBEsol+U single point with band energies (12 atoms, 256 k-points, bands at 22 k-points, spin-polarised): 22 s on 4 vCPUs (AMD EPYC).", "PBEsol+U DFPT permittivity and Born charges with their ground state (12 atoms, 108 k-points, further k-points of its own for the field's response, spin-polarised): 24 s on 16 vCPUs (AMD EPYC).", "phonopy, phonon spectrum and thermal properties from given force constants (12 atoms): 4 s on 4 vCPUs (AMD EPYC).", "phonopy, phonon density of states from given force constants (12 atoms): 3 s on 4 vCPUs (AMD EPYC).", "phonopy, phonon dispersion from given force constants (12 atoms): 1 s on 4 vCPUs (AMD EPYC).", "Together these used 9.1 vCPU-hours."]}}